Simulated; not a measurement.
{"formula": "Sr2MgTeO6", "space_group": "C2/m", "property": "point defect", "of": {"defect": "Sr on Mg's site"}, "method": {"name": "r²SCAN supercell at one k-point, searched from several starting structures in PBEsol, relaxed in VASP, given its energies by single points in our DFT code, corrected for its size, and set against HSE06's band edges", "program": "VASP 6.6.1 for the supercells' structures, with our DFT code for their energies, our DFT code for the band edges and the permittivity, and pydefect 0.10.1 for the correction", "known_error": "This sort of defect wasn't checked systematically, but donors' levels deeper than 0.1 eV were 0.4 eV from measured ones on average, and anion vacancies' 0.6 eV, and localised holes were up to 0.8 eV too deep; formation energies were 0.5 eV off for Schottky and Frenkel pairs, nearly all in halides, and a like calculation of neutral oxygen vacancies was 0.8 eV off. All those tests but the oxygen vacancies' had VASP's energies for the supercells, and not our DFT code's. The cells weren't relaxed again in our DFT code, which would usually change the energies only slightly. A capture's relaxation and emission peak are more sensitive to that."}, "notes": ["Charges from +2 to −2 were calculated, in a supercell of 60 atoms whose images lie 9.7 Å apart. There, at one mean-value k-point, away from Γ, VASP relaxed 17 defect structures with PBEsol, and then, with r²SCAN, the best at each charge that the defect held. A relaxation stops, often at its first step in the second functional, once it is predicted to gain under 4 meV more in the first or 8 meV in the second, and that gain is counted. One that runs out of steps may have up to 50 meV left. The size correction (after Kumagai and Oba) uses a static permittivity of 12.9 to 15.8 by axis.", "O₂ is taken as no richer than at 1000 K and 1 bar, and all else is at 0 K.", "An electron that might trap itself beside it wasn't sought. Only the nearest neighbours are listed, so longer bonds may be left out. HSE06 often makes so wide a gap too narrow, by a few tenths of an eV or, in the widest, by over 2 eV, so levels may lie further from one edge or both than is given, and one just inside the true gap may be missed. The edges' error also passes into the formation energies of charged states, and of those with a shallow or localised carrier.", "The remaining notes are on the crystal's structure and ground state.", "The gap in r²SCAN is typically 20 to 30% too narrow, by our tests."], "caution": "Some of these results are doubtful; see the notes after them.", "structure": {"cell": {"a": 9.694, "b": 5.596, "c": 5.63, "beta": 125.43}, "sites": [["Sr", "4i", 0.2499, 0, 0.7481], ["Mg", "2a", 0, 0, 0], ["Te", "2d", 0, 0.5, 0.5], ["O", "4i", 0.2594, 0, 0.2133], ["O", "8j", 0.024, 0.2584, 0.2842]], "relaxed_in": "r²SCAN", "starting_structure": "a calculated one from the Materials Project"}, "values": {"host_band_gap_eV": 4.58, "stable_charges": [1, 0], "transition_levels": [{"charges": "+1/0", "above_valence_band_eV": 0.73, "below_conduction_band_eV": 3.85, "kind": "hole localised at the defect"}], "formation_energy_with_fermi_level_at_valence_band_top_eV": {"+2": null, "+1": 1.25, "0": 1.98, "-2": 11.38}, "formation_energy_with_fermi_level_in_mid_gap_eV": 1.98, "growth_for_these_energies": {"favours_the_defect": "most", "chemical_potentials_from_elements_at_0_K_eV": {"Sr": -3.69, "Mg": -3.59}, "in_equilibrium_with": ["solid Sr₃TeO₆ from the Materials Project"]}, "opposite_growth": {"chemical_potentials_from_elements_at_0_K_eV": {"Sr": -5.9, "Mg": -4.85}, "in_equilibrium_with": ["solid Mg₃TeO₆ from the Materials Project"], "adds_to_formation_energy_eV": 0.96}, "unpaired_electrons": {"+1": 1, "0": 0}, "capture_of_a_carrier": {"charge_before": 1, "captures": "electron", "zero_phonon_line_eV": 3.85, "relaxation_energy_eV": 1.55, "mean_phonon_energy_meV": 58, "huang_rhys_factor": 26.8, "classical_barrier_to_nonradiative_capture_eV": 0.86, "emission_peak_if_radiative_eV": 2.3, "emission_width_at_300_K_eV": 0.78}}, "ground_state": {"method": "r²SCAN", "program": "our DFT code", "energy_above_hull_meV_per_atom": 0, "magnetic_order": "none"}, "notes_on_the_results": {"notes": ["Aligned by the mean electrostatic potential, HSE06's valence-band top lies 0.84 eV below r²SCAN's, and its conduction-band bottom 0.27 eV above r²SCAN's, whose gap is 3.47 eV with the supercell's settings. These values leave out spin–orbit coupling, which hardly changes the ground state's gap. Unless it is said below, a deep level stays put while those edges move, so its depth changes by that edge's shift.", "The formation energies and levels are from single points in our DFT code with r²SCAN, at the same k-point, on the structures that VASP relaxed: the perfect cell's and the defect's at charges of +2, 0 and −2, and also as the trapped hole distorts it. The elements' energies are our DFT code's too, as the chemical potentials are. The structures, the spins, the orbitals that decide which states count and the relaxation that follows a capture are VASP's. So are r²SCAN's own gap and band edges above, and the energy by which the perfect crystal traps a carrier, which therefore compares only roughly with the energies here.", "At the level (+1/0) the hole is localised on a pair of O that were 2.62 Å apart. Its energy is taken from the orbital that it empties, in the distorted cell with that orbital filled, since r²SCAN would spread it out, and moves with the valence-band top from r²SCAN to HSE06. No negative state was found to be stable in the gap (though the crossing (0/−2) lies only 0.12 eV inside the conduction band).", "At a charge of 0, it has 6 O at 2.25 Å, where Mg had 6 O at 2.07 Å. At a charge of +1 the defect has the localised hole. It is shared by two O, which close from 2.62 to 2.26 Å and hold 55% and 33% of its orbital.", "At a charge of +2 it or the atoms near it can rearrange, but the best such structure that was found didn't come out stable: it has 6 O at 2.19 to 2.39 Å, where Mg had 6 O at 2.07 Å, and lies 0.3 Å off the site, and one O atom has moved 1.6 Å off its site, and two O have formed a bond of 1.50 Å.", "At a charge of +1 the defect can capture an electron from the conduction-band bottom, which frees 3.85 eV. The atoms then move, by 3.7 amu^½ Å in mass-weighted distance, and give 1.55 eV to phonons, so the emission peaks at 2.30 eV. Of that relaxation, 0.44 eV is the correction for the cell's size, mostly for the ions' polarisation beyond it. The motion and its forces are only those within the cell. By the forces that set off that motion, the phonons' mean energy is 58 meV, and so the Huang–Rhys factor is 27. That makes the band 0.70 eV wide at half its height in the cold, and 0.78 eV at 300 K. The two states' parabolas cross 0.86 eV up, which is the classical barrier to capture without light. Any error in HSE06's gap passes into these energies. Stiff modes rule the phonons' mean energy, so the Huang–Rhys factor is a lower bound. The electron is taken from its band's edge, though by this method it first traps itself in this crystal, by 0.31 eV, which would lower the zero-phonon line by as much. In our tests in GaN, this method's emission peaks were 0.15 to 0.9 eV too low.", "By this method a hole also traps itself in the perfect crystal, by 0.46 eV, so no more than the rest of its depth binds it to the defect.", "At one or more charges, the potentials at the distant atoms, on which the correction for the supercell's size is aligned, disagree among themselves. So that correction is unusually uncertain there, and the values that it's likeliest to spoil aren't given.", "With two or more holes, this defect may have a lower structure than the search found, since the atoms around it can then bond or move in more ways than were tried. So the values that this is likeliest to change aren't given, and the others are for the structures that were found."]}, "run_times": {"this_property": ["Our DFT code, r²SCAN single point, 6 runs: from 4 s (10 atoms, 4×4×4 k-mesh) to 48 s (60 atoms, 1 k-point) on 4 vCPUs (Intel Xeon), summing to 3.8 min.", "Our DFT code, HSE06 single point with band energies (10 atoms, 48 k-points, bands at 2 k-points): 35 s on 16 vCPUs (AMD EPYC).", "Our DFT code, r²SCAN single point with band energies, 2 runs (10 atoms, 162 k-points): 7 s (bands at 4 k-points) and 28 s (bands at 16 k-points) on 4 vCPUs.", "Our DFT code, r²SCAN DFPT Γ-point phonons, permittivity and Born charges with their ground state (10 atoms, 4×4×4 k-mesh, further k-points of its own for the field's response): 88 s on 4 vCPUs (Intel Xeon Platinum 8488C).", "pydefect, finite-size charge corrections, 20 runs: 2 to 3 s each on 4 vCPUs, summing to 49 s.", "Its runs, timed or not, include those on the perfect crystal, and any on an element, but not those behind its hull of competing phases."]}}